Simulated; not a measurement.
{"formula": "Sc3RhIn3Ge2", "space_group": "P-62m", "property": "electric field gradients and quadrupole couplings", "method": {"name": "r²SCAN", "program": "dft", "known_error": "In our tests on 74 crystals, 83 quadrupole couplings of various elements lay typically 10% from the measured ones, and within 25% four times in five, though small ones can be far off."}, "notes": ["The gradients are for atoms at rest. Vzz is the tensor's principal value of largest size. A coupling is the size of eQVzz/h, for the isotope's tabulated quadrupole moment Q (Stone, IAEA, INDC(NDS)-0833, 2021).", "Spin–orbit coupling is left out, which can move the gradients at and beside In. In our tests it moved some heavy elements' by next to nothing, and Bi's in Bi₂Se₃ by over half."], "caution": "Some of these results are doubtful; see the notes after them.", "values": {"sites": {"Sc": {"Vzz_1e21_V_per_m2": -1.18, "asymmetry": 0.76, "isotope": "45Sc", "quadrupole_coupling_size_MHz": 6.26, "highest_NQR_line_MHz": 1.26}, "Rh": {"Vzz_1e21_V_per_m2": 2.71, "asymmetry": 0.0}, "In": {"Vzz_1e21_V_per_m2": -13.7, "asymmetry": 0.42, "Vzz_axis": "along c", "isotope": "115In", "quadrupole_coupling_size_MHz": 256, "highest_NQR_line_MHz": 42.1}, "Ge": {"Vzz_1e21_V_per_m2": -7.14, "asymmetry": 0.0, "isotope": "73Ge", "quadrupole_coupling_size_MHz": 33.9, "highest_NQR_line_MHz": 5.64}}}, "structure": {"cell": {"a": 7.063, "c": 4.125}, "sites": [["Sc", "3f", 0.4051, 0, 0], ["Rh", "1a", 0, 0, 0], ["In", "3g", 0.7505, 0, 0.5], ["Ge", "2d", "1/3", "2/3", 0.5]], "relaxed_in": "r²SCAN", "starting_structure": "a calculated one from the Alexandria database"}, "ground_state": {"method": "r²SCAN", "program": "dft", "energy_above_hull_meV_per_atom": 35, "magnetic_order": "none"}, "notes_on_the_results": {"notes": ["By Löwdin's projections, In's p orbital along the axis of Vzz holds 0.96 electrons, and the two across it 0.69 each on average. These counts move charge from anions to cations, so they compare only between sites with like neighbours, and to about 0.03 electron. In our tests such counts followed large changes of a gradient, but not always those of about 10%.", "At Sc, Rh and Ge, a coarser mesh of k-points may change the gradient by up to a quarter, or by 0.04 × 10²¹ V/m² where it is small."]}, "run_times": {"this_property": ["r²SCAN single point with electric field gradients (9 atoms, 2,880 k-points): 19 s on 16 vCPUs (AMD EPYC).", "r²SCAN single point with electric field gradients (9 atoms, 1,296 k-points): 41 s on 4 vCPUs (Intel Xeon).", "r²SCAN single point (9 atoms, 588 k-points): 37 s on 4 vCPUs (Intel Xeon).", "Together these used 10 vCPU-minutes."]}}